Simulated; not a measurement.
{"material": "amorphous Ba₀.₈La₀.₂O₁.₁ on 4H-SiC", "family": "amorphous insulators on GaN and silicon carbide", "design": {"channel": "4H-SiC", "host": "Ba", "guest": "La", "share": 0.2, "nitrogen": 0}, "what": "one cell of amorphous Ba₀.₈La₀.₂O₁.₁", "formula": "Ba32La8O44", "method": "Quenched from the melt with the learned potential PET-MAD, which also gave the vibrations, and relaxed with its cell in r²SCAN (our DFT code). The gap with vibrations is from one snapshot, so its difference from the gap at rest is noisy. A gap is at Γ. It passes over one filled level for every 20 anions, and up to as many empty ones that are spread over fewer than ten atoms. Our DFT code is version 0.2.0, and VASP is version 6.6.1, in our patched build r10. PET-MAD gives forces in two ways, as the gradient of its energy and by a quicker direct prediction, which needn't agree with it. This cell was quenched with the gradient, and the glasses in the method's own check against measurements with the direct forces. The optical permittivity is from r²SCAN in VASP.", "check_against_measurements": {"summary": "Barriers for holes were compared with 18 photoemission values from three groups, mostly of simple oxides on GaN. A change of insulator within one group's values was 0.63 eV off, against 1.03 eV for predicting no change, but among the metal oxides alone it was hardly better than predicting no change. Barriers for electrons failed the same check (1.6 eV off, no better than no change), and oxynitrides, the interface's own dipole and the other properties are unchecked.", "properties": {"barrier for holes": {"bar": "missed, with an error in a change of 0.63 eV, where 0.5 was allowed and predicting no change gives 1.03", "least_change_taken_as_resolved": "0.65 eV"}}, "failed": {"barrier for electrons": "an error in a change of 1.63 eV, against a bar of 0.50 and 1.60 for predicting no change"}}, "known_limit": "Against 12 measured cases on GaN and SiC, ten of this method's conduction edges were within about 0.8 eV, as often high as low. MgO's was about 3 eV too low, and that of an oxide of Al and Ti 1.5 eV too high. So a change in the barrier for electrons between insulators was no better than predicting none.", "caveats": ["By our own rule, a cell is partly crystallised if its cations' strongest Bragg peak is over half a perfect crystal's. Glassy ones have 0.15 to 0.4 of it, and some lie between.", "The hybrid's gaps of these glasses can miss those of real films by about 2 eV either way. Silica's is 9.9 eV against a measured 8.9 (Afanas'ev and Stesmans, 2000), and MgO's barriers on GaN are 2.3 eV for holes and 0.1 for electrons, against a measured 1.2 and 2.8 (Supardan and colleagues, 2019)."], "quench_ps": 13.8, "partly_crystallised": false, "density_g_cm3": 5.185, "optical_permittivity_zz": 3.721, "gap_ev": {"r2scan": 2.415, "hse06": 3.26, "dielectric_dependent_pbe0": 4.127, "dielectric_dependent_pbe0_with_vibrations": 3.987}, "cations": {"Ba": {"anions_around": 4.969, "median_bond_angstrom": 2.679}, "La": {"anions_around": 5.125, "median_bond_angstrom": 2.373}}, "largest_force_left_ev_angstrom": 0.053, "structure_from_learned_potential": {"lattice_angstrom": [[12.684, 0.0, 0.0], [0.0, 12.684, 0.0], [0.0, 0.0, 12.684]], "sites_fractional": [["Ba", 0.5892, 0.9405, 0.5436], ["O", 0.4776, 0.1769, 0.3442], ["Ba", 0.7908, 0.5487, 0.3424], ["O", 0.0745, 0.5969, 0.6685], ["La", 0.032, 0.6903, 0.5193], ["Ba", 0.8012, 0.3203, 0.1721], ["La", 0.3774, 0.1242, 0.5027], ["Ba", 0.0851, 0.4731, 0.2665], ["O", 0.6872, 0.9234, 0.3544], ["O", 0.5661, 0.8016, 0.0989], ["O", 0.8668, 0.2944, 0.9739], ["O", 0.0901, 0.1058, 0.0612], ["O", 0.6086, 0.2689, 0.8419], ["O", 0.1313, 0.5455, 0.042], ["Ba", 0.7223, 0.6979, 0.6286], ["Ba", 0.7271, 0.4175, 0.8748], ["O", 0.1396, 0.3259, 0.9002], ["Ba", 0.3023, 0.4493, 0.9993], ["Ba", 0.718, 0.9217, 0.1389], ["La", 0.9338, 0.474, 0.6718], ["O", 0.3501, 0.479, 0.8195], ["O", 0.9101, 0.0329, 0.7779], ["O", 0.8316, 0.3255, 0.7158], ["La", 0.3495, 0.7972, 0.5763], ["O", 0.6496, 0.6634, 0.8699], ["Ba", 0.5667, 0.8373, 0.8982], ["O", 0.3374, 0.6182, 0.5762], ["O", 0.492, 0.1025, 0.6524], ["O", 0.8218, 0.1127, 0.1865], ["Ba", 0.1028, 0.6495, 0.8584], ["O", 0.2112, 0.0163, 0.8607], ["Ba", 0.7066, 0.3402, 0.5571], ["Ba", 0.5278, 0.3902, 0.2525], ["O", 0.2255, 0.1119, 0.3751], ["O", 0.922, 0.4812, 0.1553], ["Ba", 0.0188, 0.1153, 0.2426], ["La", 0.3779, 0.0133, 0.7723], ["O", 0.0115, 0.7998, 0.9456], ["Ba", 0.9952, 0.2202, 0.7516], ["Ba", 0.2341, 0.4627, 0.6521], ["Ba", 0.5389, 0.2125, 0.006], ["O", 0.7124, 0.9852, 0.945], ["O", 0.3426, 0.2661, 0.0901], ["Ba", 0.3476, 0.1202, 0.2222], ["Ba", 0.8373, 0.8577, 0.8454], ["Ba", 0.4813, 0.609, 0.7562], ["O", 0.7055, 0.894, 0.6951], ["Ba", 0.8766, 0.8404, 0.3364], ["Ba", 0.6925, 0.1124, 0.7541], ["O", 0.623, 0.3869, 0.0837], ["O", 0.9399, 0.524, 0.8571], ["O", 0.1584, 0.8158, 0.5434], ["Ba", 0.1357, 0.9151, 0.0347], ["O", 0.8252, 0.5361, 0.5407], ["Ba", 0.6784, 0.1318, 0.3505], ["Ba", 0.1932, 0.9153, 0.3771], ["La", 0.0011, 0.418, 0.9866], ["Ba", 0.11, 0.9584, 0.6913], ["Ba", 0.4922, 0.5479, 0.48], ["Ba", 0.8654, 0.9991, 0.5781], ["Ba", 0.4496, 0.3051, 0.7307], ["O", 0.0601, 0.3577, 0.6137], ["O", 0.5655, 0.4627, 0.6426], ["Ba", 0.5369, 0.7852, 0.3103], ["O", 0.2912, 0.9986, 0.6171], ["Ba", 0.8866, 0.1038, 0.9859], ["O", 0.0011, 0.6413, 0.3457], ["Ba", 0.9822, 0.6873, 0.1325], ["O", 0.2999, 0.2763, 0.5578], ["O", 0.0454, 0.2989, 0.3316], ["O", 0.5835, 0.5818, 0.2883], ["O", 0.048, 0.9023, 0.2274], ["Ba", 0.6563, 0.6245, 0.0891], ["O", 0.3914, 0.8926, 0.4185], ["O", 0.4156, 0.8288, 0.7497], ["O", 0.551, 0.7282, 0.5311], ["La", 0.1221, 0.2379, 0.4859], ["O", 0.7194, 0.1232, 0.5416], ["O", 0.8894, 0.7959, 0.5381], ["La", 0.2264, 0.1813, 0.9581], ["O", 0.0381, 0.1063, 0.5751], ["O", 0.6974, 0.3588, 0.3478], ["O", 0.3923, 0.1668, 0.8771], ["O", 0.7982, 0.7331, 0.1875]]}, "structure_after_r2scan": {"lattice_angstrom": [[13.219, -0.059, -0.102], [-0.059, 12.034, 0.074], [-0.102, 0.074, 12.502]], "sites_fractional": [["Ba", 0.5771, 0.9467, 0.561], ["O", 0.4849, 0.1884, 0.3495], ["Ba", 0.7888, 0.5544, 0.3428], ["O", 0.0736, 0.5679, 0.6655], ["La", 0.0052, 0.6828, 0.5301], ["Ba", 0.8198, 0.3033, 0.1816], ["La", 0.3635, 0.1319, 0.4874], ["Ba", 0.0695, 0.5091, 0.2786], ["O", 0.6777, 0.9146, 0.3714], ["O", 0.5449, 0.7942, 0.0771], ["O", 0.9576, 0.2319, 0.0303], ["O", 0.2022, 0.1013, 0.0871], ["O", 0.6132, 0.288, 0.836], ["O", 0.1256, 0.5588, 0.0745], ["Ba", 0.6976, 0.6749, 0.6311], ["Ba", 0.7299, 0.4417, 0.8812], ["O", 0.1529, 0.3675, 0.9139], ["Ba", 0.3051, 0.4801, 0.0193], ["Ba", 0.6503, 0.9477, 0.1463], ["La", 0.94, 0.4429, 0.6846], ["O", 0.361, 0.4663, 0.8356], ["O", 0.9057, 0.0234, 0.7776], ["O", 0.8335, 0.3075, 0.7528], ["La", 0.333, 0.7854, 0.5619], ["O", 0.6638, 0.6589, 0.8512], ["Ba", 0.5797, 0.855, 0.8737], ["O", 0.3391, 0.5922, 0.5957], ["O", 0.4662, 0.1061, 0.6424], ["O", 0.8186, 0.0815, 0.2075], ["Ba", 0.1086, 0.6349, 0.8519], ["O", 0.1907, 0.0522, 0.8412], ["Ba", 0.7151, 0.3453, 0.5657], ["Ba", 0.5499, 0.3882, 0.2394], ["O", 0.2237, 0.1241, 0.3557], ["O", 0.9141, 0.4933, 0.1625], ["Ba", 0.0537, 0.1427, 0.2063], ["La", 0.3539, 0.0144, 0.7567], ["O", 0.0258, 0.8001, 0.9211], ["Ba", 0.005, 0.1948, 0.8145], ["Ba", 0.2257, 0.4339, 0.677], ["Ba", 0.5536, 0.2113, 0.9993], ["O", 0.6808, 0.0301, 0.9633], ["O", 0.3714, 0.294, 0.0864], ["Ba", 0.3549, 0.1245, 0.2099], ["Ba", 0.8556, 0.8148, 0.8171], ["Ba", 0.4688, 0.6137, 0.7589], ["O", 0.6935, 0.8895, 0.7037], ["Ba", 0.8701, 0.8944, 0.3038], ["Ba", 0.717, 0.1231, 0.7728], ["O", 0.6621, 0.3826, 0.0794], ["O", 0.9417, 0.5201, 0.8661], ["O", 0.1513, 0.7893, 0.5363], ["Ba", 0.1609, 0.9165, 0.0112], ["O", 0.842, 0.5365, 0.5495], ["Ba", 0.6726, 0.1347, 0.3631], ["Ba", 0.1643, 0.9195, 0.3721], ["La", 0.01, 0.4214, 0.0084], ["Ba", 0.0948, 0.9451, 0.6677], ["Ba", 0.4733, 0.5289, 0.4786], ["Ba", 0.8537, 0.9974, 0.5767], ["Ba", 0.4633, 0.3066, 0.7266], ["O", 0.0521, 0.3037, 0.6394], ["O", 0.5798, 0.4804, 0.632], ["Ba", 0.5236, 0.7809, 0.3236], ["O", 0.273, 0.9897, 0.5943], ["Ba", 0.8761, 0.0249, 0.0248], ["O", 0.9637, 0.685, 0.3442], ["Ba", 0.968, 0.7162, 0.1113], ["O", 0.2805, 0.2789, 0.5486], ["O", 0.0433, 0.315, 0.3344], ["O", 0.593, 0.5858, 0.2864], ["O", 0.0309, 0.9226, 0.1674], ["Ba", 0.6641, 0.6439, 0.0801], ["O", 0.3568, 0.8653, 0.3941], ["O", 0.4095, 0.8313, 0.7447], ["O", 0.5262, 0.7246, 0.5271], ["La", 0.108, 0.2209, 0.4797], ["O", 0.7088, 0.1308, 0.5557], ["O", 0.9158, 0.7985, 0.6281], ["La", 0.2546, 0.2096, 0.9486], ["O", 0.0295, 0.042, 0.4872], ["O", 0.7127, 0.3551, 0.3527], ["O", 0.4044, 0.1555, 0.8763], ["O", 0.7915, 0.8077, 0.1272]]}, "run_times": ["r²SCAN and HSE06 on the channel's crystal in our DFT code (8 atoms): 8 s on 16 vCPUs (Intel Xeon).", "melt and quench of the insulator on the channel with PET-MAD, 10 runs (264 atoms): 775 to 1,111 s each on 16 vCPUs (AMD EPYC).", "r²SCAN relaxation of the stack in our DFT code, 10 runs (360 atoms): 279 to 1,041 s each on 16 vCPUs (Intel Xeon).", "melt, quench and vibrations of the glass with PET-MAD, on its energy's gradient, 6 runs (84 atoms): 1,985 to 2,162 s each on 4 vCPUs (AMD EPYC).", "r²SCAN relaxation of the glass in our DFT code, 6 runs (84 atoms): 263 to 929 s each on 16 vCPUs (AMD EPYC, Intel Xeon).", "levels of the glass in our DFT code, once with HSE06 and twice with dielectric-dependent PBE0, 6 runs (84 atoms): 376 to 564 s each on 16 vCPUs (Intel Xeon)."]}